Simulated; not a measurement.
{"formula": "SrCo2Si2", "space_group": "I4/mmm", "property": "phonon-limited electrical resistivity", "method": {"name": "Harmonic phonons and their coupling to the electrons by linear response in r²SCAN, without spin–orbit coupling, and then the Boltzmann equation, whose result our own script scales to the converged plasma energy", "program": "dft", "known_error": "In our tests it gave 0.35 to 1.6 times the measured resistivities of 37 compounds, and typically 0.85 times."}, "notes": ["The mesh of phonons stands for a supercell 11 Å wide. The electrons' smearing of 0.4 eV, with which the phonons were calculated, can hide a weak charge-density wave. For the sums over the Fermi surface, the phonons and their coupling were interpolated onto a much denser mesh.", "The resistivity that is given without an axis is the inverse of the conductivity's mean over directions, the mean free path is a mean too, and the plasma energy a root mean square.", "In our tests on 20 superconductors, λ in r²SCAN was typically 1.5 times the value inferred from experiment."], "structure": {"cell": {"a": 3.906, "c": 10.832}, "sites": [["Sr", "2a", 0, 0, 0], ["Co", "4d", 0, 0.5, 0.25], ["Si", "4e", 0, 0, 0.3516]], "relaxed_in": "r²SCAN", "starting_structure": "a calculated one from the Materials Project"}, "values": {"resistivity_300K_microohm_cm": 15, "resistivity_by_axis_300K_microohm_cm": {"a": 18, "c": 12}, "resistivity_rise_300K_percent_per_K": 0.39, "resistivity_77K_microohm_cm": 2.0, "resistivity_of_8nm_wire_along_best_of_three_axes_300K_microohm_cm": 25, "current_weighted_mean_free_path_300K_nm": 14, "drude_lifetime_300K_fs": 23, "electronic_thermal_conductivity_by_wiedemann_franz_300K_W_per_m_K": 48, "plasma_energy_eV": 3.7, "plasma_energy_by_axis_eV": {"a": 3.4, "c": 4.3}, "root_mean_square_fermi_speed_1e6_m_per_s": 0.53, "states_of_both_spins_at_fermi_level_per_eV_per_atom": 0.31, "electron_phonon_coupling_lambda": 0.18, "transport_electron_phonon_coupling": 0.2, "phonon_energy_below_which_half_of_the_transport_coupling_lies_meV": 20, "phonon_energy_below_which_half_of_the_resistivity_at_77K_lies_meV": 14}, "ground_state": {"method": "r²SCAN", "program": "dft", "energy_above_hull_meV_per_atom": 0, "magnetic_order": "none"}, "notes_on_the_results": {"notes": ["In μΩ cm, the resistivity is 1207 times the transport coupling, λ_tr, over the square of the plasma energy in eV, times 0.92 for how fully 300 K excites the phonons, and times 0.95 for the rest: the current favours the states that scatter least, and the bands change within kT of the Fermi level. The rise with temperature and the value at 77 K are by Ziman's formula, which at 77 K lay 10 to 80% above the full Boltzmann equation in our tests.", "The wire is a square one along c, the best of three directions at right angles, whose walls scatter every electron diffusely. Wires in other directions may differ: in our two tests on cubic metals, they gave up to 7% more in NiAl, and about twice as much in ReO₃.", "The mean free path isn't scaled to the converged plasma energy, and its convergence with the mesh for the Fermi surface wasn't checked. With an eighth of the points on the mesh for the Fermi surface, the resistivity comes out 1% lower, and changes by up to 2% along single directions, and the wire's differs by under 1%. The full mesh's density of states is within 3% of the converged one. The phonons' own mesh wasn't refined. At q = (0.5, 0, 0.5) in the reciprocal axes of the cell that is given, where a distortion would double the primitive cell, the phonons are merely interpolated, so an instability there could be missed."]}, "run_times": {"this_property": ["r²SCAN single point, 2 runs (5 atoms): 6 s (128 k-points) and 6 s (1,125 k-points) on 4 vCPUs.", "r²SCAN relaxation (5 atoms, 512 k-points, 2 steps): 5 s on 4 vCPUs (AMD EPYC).", "r²SCAN DFPT electron–phonon coupling with its ground state, Boltzmann resistivity and Eliashberg equations (5 atoms, 432 k-points, 16-point q-mesh, 8,192-point fine k- and q-mesh): 59 min on 16 vCPUs (Intel Xeon).", "Together these used 16 vCPU-hours."]}}